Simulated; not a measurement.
{"formula": "SrCa2TeO6", "space_group": "P2_1/c", "property": "refractive index and optical absorption", "method": {"name": "r²SCAN by independent particles, moved to HSE06's gap, without excitons, local fields, phonons or spin–orbit coupling", "program": "dft", "known_error": "In our tests on 54 crystals with direct gaps over 1.2 eV, it missed the refractive index measured below the gap by 3% on average, while Abbe numbers were about a quarter too high, and absorption near the edge was often only half the measured."}, "notes": ["If p, d or f levels of Te form a band edge, spin–orbit coupling mixes them, which can brighten a weak or forbidden transition, though not one that parity forbids, and can shrink the spread between polarisations.", "The remaining notes are on the crystal's structure and ground state.", "The gap in r²SCAN is typically 20 to 30% too narrow, by our tests."], "structure": {"cell": {"a": 5.635, "b": 5.996, "c": 9.874, "beta": 123.79}, "sites": [["Sr", "2a", 0, 0, 0], ["Ca", "4e", 0.2191, 0.0453, 0.731], ["Te", "2d", 0.5, 0, 0.5], ["O", "4e", 0.1774, 0.1635, 0.4638], ["O", "4e", 0.2505, 0.7403, 0.4053], ["O", "4e", 0.4102, 0.0897, 0.2875]], "relaxed_in": "r²SCAN", "starting_structure": "a calculated one from the Alexandria database"}, "values": {"refractive_index_at_long_wavelengths": 1.81, "electronic_permittivity": 3.28, "refractive_index_at_589_nm": 1.83, "refractive_index_at_589_nm_by_polarisation": {"nearly perpendicular to the ab plane": 1.82, "at 6° from a": 1.84, "along b": 1.84}, "birefringence_at_long_wavelengths": 0.022, "birefringence_at_589_nm": 0.023, "abbe_number": 49, "onset_of_direct_absorption_at_1_per_μm_eV": 5.78, "onset_above_band_gap_eV": 0.65, "onset_of_direct_absorption_at_10_per_μm_eV": 6.09, "direct_absorption_at_589_nm_per_μm": 0, "efficiency_of_an_ideal_solar_cell_0.5_μm_thick_by_direct_absorption_percent": 0.0}, "ground_state": {"method": "r²SCAN", "program": "dft", "energy_above_hull_meV_per_atom": 61, "magnetic_order": "none"}, "notes_on_the_results": {"notes": ["Every transition is moved up by 1.09 eV, which makes the least direct gap 5.42 eV, as in HSE06. The band gap in HSE06 is 5.14 eV, and without phonons nothing is absorbed between the two.", "The transition across r²SCAN's least direct gap, at Γ, is forbidden or nearly so: its Kane energy 2|p|²/m is under 0.01 eV. The first transition at that point whose mean Kane energy is 1 eV or more lies 0.37 eV higher.", "Direct absorption that is under 1 per μm, but can still matter in a thick piece, begins at the least direct gap of 5.42 eV.", "Some polarisation reaches 1 per μm at 5.76 eV, and at 5.84 eV all of them do, a spread of 0.08 eV. The first polarisation lies at 17° from c and the last at 6° from a, 79° apart.", "Up to 12 eV, the mean ε₂, smoothed by 0.1 eV, has peaks of 2.0 at 6.9 eV and 6.9 at 10.4 eV.", "The onsets share the error of HSE06's gap. In our tests on crystals other than halides to which it gave 4 to 6 eV, HSE06 missed 14 measured band gaps by 0.4 eV on average, nearly always too narrow, and 28 edges of absorption by as much, either way."]}, "run_times": {"this_property": ["HSE06 single point with band energies (20 atoms, 24 k-points, bands at 6 k-points): 20 s on 16 vCPUs (AMD EPYC).", "r²SCAN single point with independent-particle optics (20 atoms, 75 k-points, 172 bands, k·p interpolation between the k-points): 2.2 min on 4 vCPUs (AMD EPYC).", "r²SCAN single point with independent-particle optics (20 atoms, 75 k-points, 1 k-point for the optics, 65 empty bands): 33 s on 4 vCPUs (AMD EPYC).", "Together these used 16 vCPU-minutes."]}}